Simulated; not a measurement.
{"formula": "SmAuAs2", "space_group": "Cmce", "property": "phonon-limited electrical resistivity", "method": {"name": "An attempt at harmonic phonons and their coupling to the electrons by linear response in r²SCAN, without spin–orbit coupling", "program": "our DFT code", "known_error": "In our tests, several metals that have been made had an imaginary phonon in PBEsol, and of the 48 that didn't, three had one in r²SCAN."}, "notes": ["The remaining notes are on the crystal's structure and ground state.", "Sm is calculated as trivalent, with its 4f electrons held in the core, so their moment and levels are left out. Its PAW file is pslibrary's, regenerated with an added f projector that was set by agreement with VASP.", "The ground state's values with spin–orbit coupling are our DFT code's without it, plus the changes that VASP finds in r²SCAN, since our DFT code can't add it with our PAW files that hold 4f electrons in the core."], "values": {"resistivity_300K_microohm_cm": null}, "structure": {"cell": {"a": 5.721, "b": 5.735, "c": 20.649}, "sites": [["Sm", "8f", 0, 0.2371, 0.1168], ["Au", "8e", 0.25, 0.4766, 0.25], ["As", "8d", 0.2791, 0, 0], ["As", "8f", 0, 0.2378, 0.3421]], "relaxed_in": "r²SCAN", "starting_structure": "a calculated one from the Materials Project"}, "ground_state": {"method": "r²SCAN", "program": "our DFT code", "energy_above_hull_meV_per_atom": 59, "magnetic_order_without_4f_moments": "none"}, "notes_on_the_results": {"notes": ["No value is given. In r²SCAN it has an imaginary harmonic phonon, of 11.1i meV at q = (0.67, 0, 0) in the reciprocal axes of the cell that is given. The crystal may distort, or be held by its atoms' own motion, or the functional may be wrong. In that phonon, As has 98% of the atoms' mean square displacement. That displacement is 96% along b. Of the mean square motion between As and its nearest neighbours (As, Sm and Au), 1% is along the bonds and the rest across them. Spin–orbit coupling is left out, which may matter with Au."]}, "run_times": {"this_property": ["Our DFT code, r²SCAN single point (16 atoms, 32 k-points): 17 s on 4 vCPUs (Intel Xeon).", "Our DFT code, r²SCAN single point (16 atoms, 288 k-points): 23 s on 16 vCPUs (Intel Xeon).", "Our DFT code, r²SCAN relaxation, 2 runs (16 atoms, 5 steps): 25 s (128 k-points) and 64 s (288 k-points) on 16 vCPUs (Intel Xeon).", "Our DFT code, r²SCAN DFPT electron–phonon coupling with its ground state, Boltzmann resistivity and Eliashberg equations, stopped early after an imaginary phonon (16 atoms, 243 k-points, 9-point q-mesh): 16 min on 60 vCPUs (Intel Xeon).", "Together these used 17 vCPU-hours."]}}